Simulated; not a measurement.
{"formula": "Nb5Ge", "space_group": "Cmmm", "property": "surface energy and work function", "of": {"face": "(1 1 0)", "terminations": ["Ge, with Nb at 0.70 Å beneath it as cut", "Nb, with Nb at 0.73 Å and Nb at 1.40 Å beneath it as cut"]}, "method": {"name": "r²SCAN on a slab", "program": "dft", "known_error": "In our r²SCAN tests, work functions were 0.2 eV too low on average and up to 0.7 (37 faces of 16 crystals), and five elements' mean surface energies within 21% of measurement; compounds' are untested."}, "notes": ["The surface stress is rough: in our test on one face of a metal, it went from 0.8 to 1.9 N/m with the mesh and the thickness.", "The cut breaks 32.1 Nb–Nb (2.82 to 3.30 Å) and 24.1 Nb–Ge (2.81 to 3.11 Å) bonds per nm², for the two new faces together.", "The slab's two sides differ, so its energy and stress are their means, and any pair of numbers is in the order of the terminations.", "The slab is bare and stoichiometric. A learned potential (PET-OMat) chose its cut and starting positions, from which r²SCAN relaxed it, with its middle held. A reconstruction may have been missed, and no other thickness was tried."], "values": {"mean_surface_energy_J_per_m2": 2.28, "work_function_eV": [4.55, 3.97], "mean_tensile_surface_stress_averaged_over_directions_N_per_m": 3.2, "outer_atoms_move_out_from_slab_middle_A": [{"Ge": -0.28}, {"Nb": -0.2}]}, "structure": {"cell": {"a": 4.425, "b": 13.628, "c": 3.477}, "sites": [["Nb", "2a", 0, 0, 0], ["Nb", "4i", 0, 0.3335, 0], ["Nb", "4j", 0, 0.1599, 0.5], ["Ge", "2c", 0.5, 0, 0.5]], "relaxed_in": "r²SCAN", "starting_structure": "a calculated one from the Alexandria database", "slab": {"atoms": 24, "thickness_A": 16.8, "surface_cell": {"a": 3.48, "b": 7.16, "gamma": 90.0}}}, "ground_state": {"method": "r²SCAN", "program": "dft", "energy_above_hull_meV_per_atom": 67, "magnetic_order": "none"}, "notes_on_the_results": {"notes": ["Another cut of this face gives 2.19 J/m²."]}, "run_times": {"this_property": ["The learned potential PET-OMat, first guess at the structure, which DFT may not use (6 atoms): 9 s on 4 vCPUs (Intel Xeon).", "The learned potential PET-OMat, screening and relaxations of candidate slabs, 3 runs (at most 112 atoms): from 45 s (1 face) to 2.5 min (13 faces) on 16 vCPUs, summing to 4.0 min.", "r²SCAN relaxation in a fixed cell (12 atoms, 99 k-points, cell with vacuum, 4 steps): 2.5 min on 4 vCPUs (AMD EPYC 7R43).", "r²SCAN relaxation in a fixed cell, 4 runs (cell with vacuum, 7 steps): from 83 s (24 atoms, 66 k-points) to 2.1 min (60 atoms, 27 k-points) on 16 vCPUs, summing to 7.3 min.", "r²SCAN single point, 4 runs: from 31 s (12 atoms, 208 k-points, cell with vacuum) to 3.1 min (48 atoms, 64 k-points, cell with vacuum) on 4 vCPUs, summing to 5.7 min.", "r²SCAN single point, 6 runs: from 22 s (6 atoms, 1,976 k-points) to 2.8 min (30 atoms, 104 k-points, cell with vacuum) on 16 vCPUs, summing to 7.2 min.", "Together these used 5.5 vCPU-hours.", "These runs were for 5 cuts of its faces together."]}}